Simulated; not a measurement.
{"formula": "MgAl2O4", "space_group": "Fd-3m", "property": "point defect", "of": {"defect": "interstitial Al"}, "method": {"name": "r²SCAN supercell at one k-point, searched from several starting structures in PBEsol, corrected for its size, and set against HSE06's band edges, with the energies of the states that are stable or nearly so from a larger supercell of 182 atoms", "program": "VASP 6.6.1, with our DFT code for the band edges and the permittivity, and pydefect 0.10.1 for the correction", "known_error": "This sort of defect wasn't checked systematically, but donors' levels deeper than 0.1 eV were 0.4 eV from measured ones on average, and anion vacancies' 0.6 eV; formation energies were 0.5 eV off for Schottky and Frenkel pairs, nearly all in halides, and a like calculation of neutral oxygen vacancies was 0.8 eV off; those tests had no larger supercell."}, "notes": ["Charges from +3 to +1 were calculated, in a supercell of 84 atoms whose images lie 9.9 Å apart. There, at one mean-value k-point, away from Γ, VASP relaxed eight defect structures with PBEsol, and then, with r²SCAN, the best at each charge that the defect held. A relaxation stops, often at its first step in the second functional, once it is predicted to gain under 4 meV more in the first or 8 meV in the second, and that gain is counted. One that runs out of steps may have up to 50 meV left. The size correction (after Kumagai and Oba) uses a static permittivity of 7.9.", "The remaining notes are on the crystal's structure and ground state.", "The gap in r²SCAN is typically 20 to 30% too narrow, by our tests."], "caution": "Some of these results are doubtful; see the notes after them.", "structure": {"origin_choice": 2, "cell": {"a": 8.085}, "sites": [["Mg", "8a", 0.125, 0.125, 0.125], ["Al", "16d", 0.5, 0.5, 0.5], ["O", "32e", 0.2636, 0.2636, 0.2636]], "relaxed_in": "r²SCAN", "starting_structure": "a measured one from the Crystallography Open Database"}, "values": {"host_band_gap_eV": 7.18, "stable_charges": [3, 2, 1, 0], "further_charges_may_be_stable": true, "transition_levels": [{"charges": "+3/+2", "above_valence_band_eV": 4.97, "below_conduction_band_eV": 2.21}, {"charges": "+2/+1", "above_valence_band_eV": 6.21, "below_conduction_band_eV": 0.96}, {"charges": "+1/0", "above_valence_band_eV": 7.09, "below_conduction_band_eV": 0.09, "kind": "shallow donor"}], "formation_energy_with_fermi_level_at_valence_band_top_eV": {"+3": -7.65, "+2": -2.68, "+1": 3.53, "0": 10.62}, "formation_energy_with_fermi_level_in_mid_gap_eV": 3.11, "growth_for_these_energies": {"favours_the_defect": "most", "chemical_potentials_from_elements_at_0_K_eV": {"Al": 0.0}, "in_equilibrium_with": ["elemental Al"]}, "opposite_growth": {"chemical_potentials_from_elements_at_0_K_eV": {"Al": -6.77}, "in_equilibrium_with": ["O₂ gas at 1000 K and 1 bar", "solid MgO from the Materials Project"], "adds_to_formation_energy_eV": 6.77}, "unpaired_electrons": {"+3": 0, "+2": 1, "+1": 0}, "capture_of_a_carrier": {"charge_before": 2, "captures": "hole", "zero_phonon_line_eV": 4.97, "relaxation_energy_eV": 1.56, "mean_phonon_energy_meV": 92, "huang_rhys_factor": null, "classical_barrier_to_nonradiative_capture_eV": 1.86, "emission_peak_if_radiative_eV": 3.41, "emission_width_at_300_K_eV": 0.92}}, "ground_state": {"method": "r²SCAN", "program": "our DFT code", "energy_above_hull_meV_per_atom": 0, "magnetic_order": "none"}, "notes_on_the_results": {"notes": ["Aligned by the mean electrostatic potential, HSE06's valence-band top lies 0.86 eV below r²SCAN's, and its conduction-band bottom 0.11 eV above r²SCAN's, whose gap is 6.20 eV with the supercell's settings. Unless it is said below, a deep level stays put while those edges move, so its depth changes by that edge's shift.", "With r²SCAN, VASP also relaxed the states that are stable or nearly so in a larger supercell, of 182 atoms whose images lie 12.8 Å apart, and corrected them likewise. That changed their energies by +0.12 eV at +3, +0.04 eV at +2 and −0.03 eV at +1. The results include those changes, while the structures, the relaxation that follows a capture and any other state's energy are the first cell's. Counting from the valence-band top, the first cell alone gave (+3/+2) at 5.05 eV; (+2/+1) at 6.29 eV; (+1/0) shallow, about 0.086 eV from the conduction-band bottom by a hydrogen-like model. A still larger cell might move the formation energy by up to as much again, either way.", "The level (+1/0) is shallow: no supercell had that charge, and a hydrogen-like model with a calculated band mass of 0.4 free-electron masses binds it by roughly 0.086 eV.", "At a charge of +3, it has 6 O at 1.87 to 1.94 Å and 2 Mg at 2.25 Å. At a charge of +2, with one unpaired electron and 40% of the atoms' spin on one Al, it has 3 O at 1.73 to 1.87 Å, and one Mg atom has moved 1.6 Å away from it. At a charge of +1, it has 3 O at 1.74 to 2.08 Å, and one Mg atom has moved 1.3 Å away from it.", "At a charge of +2 the defect can capture a hole from the valence-band top, which frees 4.97 eV. The atoms then move, by 9.5 amu^½ Å in mass-weighted distance, and give 1.56 eV to phonons, so the emission peaks at 3.41 eV. Of that relaxation, 0.55 eV is the correction for the cell's size, mostly for the ions' polarisation beyond it. The motion and its forces are only those within the cell. By the forces that set off that motion, the phonons' mean energy is 92 meV, and so the Huang–Rhys factor is 17. That makes the band 0.89 eV wide at half its height in the cold, and 0.92 eV at 300 K. The two states' parabolas cross 1.9 eV up, which is the classical barrier to capture without light. Any error in HSE06's gap passes into these energies. Stiff modes rule the phonons' mean energy, and far softer ones the atoms' motion, so that Huang–Rhys factor can't be trusted. The hole is taken from its band's edge, though by this method it first traps itself in this crystal, by 0.67 eV, which would lower the zero-phonon line by as much. In our tests in GaN, this method's emission peaks were 0.15 to 0.9 eV too low.", "No run was made at a charge of 0, so a deeper state there isn't ruled out. No run was made at a negative charge, since the search stops where PBEsol shows no level of the defect's own for more electrons, so such a state isn't ruled out. No search was made for a distortion that traps its electron on the host's atoms, and one so light is taken to stay free.", "O₂ is taken as no richer than at 1000 K and 1 bar, and all else is at 0 K. With the Fermi level less than 2.55 eV above the valence-band top its energy is below zero, so it would form until it had pushed the Fermi level back.", "The size correction reaches 2.5 eV in the first supercell, so the energy at a charge of +3 is less sure. Each charge's spin was chosen in PBEsol, at a k-point that splits degenerate levels, so a higher one may be the true one. Only its likeliest places were calculated, so a lower one may have been missed. Only the nearest neighbours are listed, so longer bonds may be left out. HSE06 often makes so wide a gap too narrow, by a few tenths of an eV or, in the widest, by over 2 eV, so levels may lie further from one edge or both than is given, and one just inside the true gap may be missed. The edges' error also passes into the formation energies of charged states, and of those with a shallow or localised carrier."]}, "run_times": {"this_property": ["Our DFT code, r²SCAN single point (14 atoms, 4×4×4 k-mesh): 5 s on 4 vCPUs (AMD EPYC).", "Our DFT code, HSE06 single point with band energies (14 atoms, 4×4×4 k-mesh, bands at 1 k-point): 14 s on 16 vCPUs (AMD EPYC).", "Our DFT code, r²SCAN single point with band energies (14 atoms, 5×5×5 k-mesh, bands at 4 k-points): 4 s on 4 vCPUs (AMD EPYC).", "Our DFT code, r²SCAN DFPT Γ-point phonons, permittivity and Born charges with their ground state (14 atoms, 4×4×4 k-mesh, 4×4×4 k-mesh for the density and further k-points of its own for the field's response): 30 s on 4 vCPUs (AMD EPYC).", "pydefect, finite-size charge corrections, 17 runs: 1 to 4 s each on 4 vCPUs (AMD EPYC), summing to 40 s.", "Its runs, timed or not, include those on the perfect crystal, and any on an element, but not those behind its hull of competing phases."]}}